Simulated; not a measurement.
{"formula": "IrCuAl2", "space_group": "Cmme", "property": "optical response and colour of a metal", "method": {"name": "r²SCAN", "program": "dft", "known_error": "In our tests on 21 metals, its reflectance near 633 nm missed the measured one by 4 percentage points in the median, but by 19 to 28 in copper, TiN and AuAl₂, and in an earlier test by 38 in VN."}, "notes": ["The spectrum is that of independent particles, without local fields or spin–orbit coupling. The free electrons' damping isn't calculated, but taken as 0.1 eV. The transitions between bands are smeared by 0.1 eV, and their lifetimes, which would smooth peaks and dips, are left out.", "A reflectance is a flat surface's at normal incidence, and the colour is that of its mirror reflection in daylight. They and ε are means over polarisations. The film is free-standing and has that mean ε, and the sunlight is AM1.5G. The sphere is far smaller than the wavelength, and a value for a range is a mean over photon energy.", "r²SCAN puts the filled d bands of Cu too high, so any transitions from them begin too low, in a true metal by some tenths of an eV.", "The lowest plasmon is taken as the first energy at which ε₁ rises through zero with an ε₂ under 2, or under 5 if that zero is sharp. The strongest peak of energy loss can lie far higher. Over 8 eV ε₁ often grazes zero, so the plasmon can be many eV wide, and another zero could have counted. Its energy hasn't been tested against measurement."], "values": {"unscreened_plasma_energy_of_free_electrons_eV": 1.95, "least_unscreened_plasma_energy_over_polarisations_eV": 1.76, "polarisation_of_plasmon_and_onset": "along a", "lowest_plasmon_eV": 20.18, "interband_onset_eV": 0.64, "reflectance_percent": {"450 nm": 48, "550 nm": 51, "633 nm": 54, "650 nm": 54}, "permittivity_at_633_nm": {"ε1": 17, "ε2": 27}, "interband_ε2": {"0.5 eV": 0.06, "0.75 eV": 2.3, "1 eV": 5.8, "1.25 eV": 10, "1.5 eV": 16, "2 eV": 27, "3 eV": 19, "5 eV": 11}, "colour_CIELAB": {"L*": 77, "a*": 0, "b*": 3, "C*": 3}, "sunlight_absorbed_by_an_opaque_piece_percent": 50, "daylight_through_a_10_nm_film_percent": 18, "width_of_hyperbolic_range_eV": 0.0, "absorption_of_a_small_sphere_in_water_um2_per_um3": {"400 to 700 nm": 8.9, "700 to 1350 nm": 1.6}, "mean_interband_ε2_from_800_to_2500_nm": 6.8}, "structure": {"cell": {"a": 5.071, "b": 8.055, "c": 5.204}, "sites": [["Ir", "4g", 0, 0.25, 0.3195], ["Cu", "4a", 0.25, 0, 0], ["Al", "4b", 0.25, 0, 0.5], ["Al", "4g", 0, 0.25, 0.8279]], "relaxed_in": "r²SCAN", "starting_structure": "a calculated one from the Materials Project"}, "ground_state": {"method": "r²SCAN", "program": "dft", "energy_above_hull_meV_per_atom": 0, "magnetic_order": "none"}, "notes_on_the_results": {"notes": ["The free electrons' plasma energy is 1.95 eV (2.1 along a, 1.9 along b and 1.8 along c). The plasmon is given for light polarised along a, where the crystal conducts best. That polarisation's ε₁ first rises through zero at 0.41 eV, but with an ε₂ of 6.4 that is too damped to count as a plasmon. The lowest zero that is sharp, or has little loss, is the plasmon at 20.18 eV.", "Up to 8 eV, the mean ε₂ of the transitions between bands has a local peak of 27 at 2.0 eV. For light polarised along a, the ε₂ of the transitions between bands first reaches 1 at 0.64 eV. A clear window, in which it stays under 1 just above the plasmon, is looked for only where the plasmon lies under 5 eV.", "At 633 nm, depending on the polarisation, it reflects 53% along a, 51% along b and 58% along c, a contrast of 7 points.", "The absorption of a small sphere of it in water has no strong, clear peak between 0.5 and 5 eV, but rises to 43 μm² per μm³ by 5 eV. The sphere's plasmon needs ε₁ near −3.5 and a small ε₂.", "From 3.58 eV to 5.91 eV, ε₁ is negative for one polarisation and positive for another, and that is the widest of several such stretches. But to count as hyperbolic it has to be larger in size than ε₂ in both, and no such range is 0.05 eV wide. Within that stretch it comes nearest at 4.57 eV, where ε is 1.3 + 11i along a, 2.4 + 11i along b and −2.2 + 11i along c."]}, "run_times": {"this_property": ["r²SCAN single point with independent-particle optics (8 atoms, 576 k-points, 44 empty bands): 15 min on 4 vCPUs (AMD EPYC)."]}}